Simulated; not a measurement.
{"formula": "MgHgZn2S4", "space_group": "I-42m", "property": "point defect", "of": {"defect": "S vacancy"}, "method": {"name": "r²SCAN supercell at one k-point, searched from several starting structures in PBEsol, corrected for its size, and set against HSE06's band edges", "program": "VASP 6.6.1, with our DFT code for the band edges and the permittivity, and pydefect 0.10.1 for the correction", "known_error": "Seven anion vacancies' levels were 0.6 eV from measured ones on average; formation energies were 0.5 eV off for Schottky and Frenkel pairs, nearly all in halides, and a like calculation of neutral oxygen vacancies was 0.8 eV off."}, "notes": ["The remaining notes are on the crystal's structure and ground state.", "The gap in r²SCAN is typically 20 to 30% too narrow, by our tests."], "caution": "Some of these results are doubtful; see the notes after them.", "values": {"host_band_gap_eV": 2.68, "stable_charges": [2, 0], "transition_levels": [{"charges": "+2/0", "above_valence_band_eV": 1.07, "below_conduction_band_eV": 1.6}], "formation_energy_with_fermi_level_at_valence_band_top_eV": {"+2": -0.23, "+1": 1.3, "0": 1.92, "-1": 5.26, "-2": 7.83}, "formation_energy_with_fermi_level_in_mid_gap_eV": 1.92, "growth_for_these_energies": {"favours_the_defect": "most", "chemical_potentials_from_elements_at_0_K_eV": {"S": -0.48}, "in_equilibrium_with": ["the phases into which the crystal would decompose, in its place", "elemental Hg", "solid HgS from the Materials Project"]}, "opposite_growth": {"chemical_potentials_from_elements_at_0_K_eV": {"S": 0.0}, "in_equilibrium_with": ["the phases into which the crystal would decompose, in its place", "elemental S"], "adds_to_formation_energy_eV": 0.48}, "capture_of_a_carrier": {"charge_before": 1, "captures": "hole", "zero_phonon_line_eV": 1.53, "relaxation_energy_eV": 1.45, "mean_phonon_energy_meV": 12, "huang_rhys_factor": 118.8, "classical_barrier_to_nonradiative_capture_eV": 0.0, "emission_peak_if_radiative_eV": null, "emission_width_at_300_K_eV": null}}, "structure": {"cell": {"a": 5.544, "c": 11.337}, "sites": [["Mg", "2a", 0, 0, 0], ["Hg", "2b", 0, 0, 0.5], ["Zn", "4d", 0, 0.5, 0.25], ["S", "8i", 0.2406, 0.2406, 0.1358]], "relaxed_in": "r²SCAN", "starting_structure": "a calculated one from the Alexandria database"}, "ground_state": {"method": "r²SCAN", "program": "our DFT code", "energy_above_hull_meV_per_atom": 31, "magnetic_order": "none"}, "notes_on_the_results": {"notes": ["Charges from +2 to −2 were calculated, in a supercell of 48 atoms whose images lie 10.4 Å apart. There, at one mean-value k-point, away from Γ, VASP relaxed 14 defect structures with PBEsol, and then, with r²SCAN, the best at each charge that the defect held. A relaxation stops, often at its first step in the second functional, once it is predicted to gain under 4 meV more in the first or 8 meV in the second, and that gain is counted. One that runs out of steps may have up to 50 meV left. The size correction (after Kumagai and Oba) uses a static permittivity of 9.9.", "Aligned by the mean electrostatic potential, HSE06's valence-band top lies 0.42 eV below r²SCAN's, and its conduction-band bottom 0.19 eV above r²SCAN's, whose gap is 2.07 eV with the supercell's settings. These values leave out spin–orbit coupling, which hardly changes the ground state's gap. Unless it is said below, a deep level stays put while those edges move, so its depth changes by that edge's shift.", "The level (+2/0) takes more than one electron at once (negative U), and there the charge +1 lies 0.45 eV higher. No negative state was found to be stable in the gap (though the crossing (0/−2) lies only 0.28 eV inside the conduction band).", "At a charge of +2, its 2 nearest Zn (at first 2.35 Å away) move about 0.6 Å outwards, its nearest Mg (at first 2.44 Å away) moves about 0.55 Å outwards, and its nearest Hg (at first 2.55 Å away) moves about 0.55 Å outwards. At a charge of 0, one Hg atom nearby moves 1.3 Å towards the site, and then has 1 Mg at 2.83 Å, 3 S at 2.89 to 3.11 Å and 2 Zn at 3.19 to 3.43 Å.", "At a charge of −2 it or the atoms near it can rearrange, but the best such structure that was found misses being stable by 0.55 eV where it comes nearest: one Hg atom nearby moves 1.2 Å towards the site, and then has 1 Mg at 2.68 Å, 3 S at 2.95 to 3.15 Å and 2 Zn at 3.12 to 3.18 Å.", "These energies put the crystal 31 meV per atom above its competing phases of other formulas, so it is taken as level with them, which narrows the chemical potentials' range or fixes them.", "At a charge of +1 the defect can capture a hole from the valence-band top, which frees 1.53 eV. The atoms then move, by 15.4 amu^½ Å in mass-weighted distance, and give 1.45 eV to phonons, so the emission peaks at 0.08 eV. Of that relaxation, 0.14 eV is the correction for the cell's size, mostly for the ions' polarisation beyond it. The motion and its forces are only those within the cell. By the forces that set off that motion, the phonons' mean energy is 12 meV, and so the Huang–Rhys factor is 119. That makes the band 0.31 eV wide at half its height in the cold, and 0.65 eV at 300 K. The two states' parabolas cross 0.00 eV up, which is the classical barrier to capture without light. Any error in HSE06's gap passes into these energies. This capture is at the level (+2/+1), 1.53 eV above the valence-band top and 1.15 eV below the conduction-band bottom. That isn't among the levels above, since the state at a charge of +1 misses being stable by 0.45 eV where it comes nearest. In that state, with one unpaired electron and 38% of the atoms' spin on one Hg, its 2 nearest Zn (at first 2.35 Å away) move about 0.55 Å outwards, its nearest Mg (at first 2.44 Å away) moves by under 0.05 Å on average, and its nearest Hg (at first 2.55 Å away) moves about 0.5 Å inwards. Stiff modes rule the phonons' mean energy, so the Huang–Rhys factor is a lower bound. By these energies so much of what the capture frees goes to phonons that it would hardly give light, so its peak and width are only for information. In our tests in GaN, this method's emission peaks were 0.15 to 0.9 eV too low.", "With the Fermi level less than 0.11 eV above the valence-band top its energy is below zero, so it would form until it had pushed the Fermi level back.", "At a charge of −1, where it isn't stable, the last carriers may be the band's own, which only so small a cell holds near the defect. Only the nearest neighbours are listed, so longer bonds may be left out. HSE06 often makes so wide a gap too narrow, by a few tenths of an eV or, in the widest, by over 2 eV, so levels may lie further from one edge or both than is given, and one just inside the true gap may be missed. The edges' error also passes into the formation energies of charged states, and of those with a shallow or localised carrier."]}, "run_times": {"this_property": ["Our DFT code, r²SCAN single point (8 atoms, 75 k-points): 6 s on 4 vCPUs (AMD EPYC).", "Our DFT code, HSE06 single point (8 atoms, 75 k-points): 24 s on 16 vCPUs (AMD EPYC).", "Our DFT code, r²SCAN single point with band energies (8 atoms, 147 k-points, bands at 4 k-points): 8 s on 4 vCPUs (AMD EPYC).", "Our DFT code, r²SCAN DFPT Γ-point phonons, permittivity and Born charges with their ground state (8 atoms, 5×5×5 k-mesh, further k-points of its own for the field's response): 35 s on 16 vCPUs (AMD EPYC).", "pydefect, finite-size charge corrections, 17 runs: 2 to 3 s each on 4 vCPUs (AMD EPYC), summing to 45 s.", "Its runs, timed or not, include those on the perfect crystal, and any on an element, but not those behind its hull of competing phases."]}}